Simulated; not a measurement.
{"formula": "BaLa2O4", "space_group": "Fd-3m", "property": "point defect", "of": {"defect": "Ba vacancy"}, "method": {"name": "HSE06 supercell at one k-point, with the atoms held where r²SCAN left them after a search in PBEsol, and corrected for its size", "program": "VASP 6.6.1, with our DFT code for the band gap and the permittivities, and pydefect 0.10.1 for the correction", "known_error": "This sort of defect wasn't checked systematically, but donors' levels deeper than 0.1 eV were 0.3 eV from measured ones on average, and anion vacancies' 0.5 eV; it binds localised holes less deeply than our study in r²SCAN, by up to 2 eV in the widest gaps."}, "notes": ["VASP then ran HSE06 on six of the defect's structures and on the perfect cell, with the atoms held. Those are the states that were stable in r²SCAN or might become so, and the hybrid hasn't tested any other charge. The valence-band top is the perfect cell's highest level, moved by r²SCAN's step from its k-point to the true top, and the gap of 4.8 eV is HSE06's by our DFT code.", "At a charge of 0 or above, the vacancy's holes can bond the anions around it in many ways. So further starting structures brought those anions together, or moved one towards the empty site. The most promising new structures, if any, were also relaxed in r²SCAN, and count where it finds them clearly lower. A still lower one isn't ruled out. Much of the conduction-band bottom lies on La, whose 4f levels r²SCAN misplaces, so the defect's levels are less sure than usual.", "Each charge's spin was chosen at a k-point that splits degenerate levels, and in PBEsol unless another came close there, so a higher one may be the true one. Only the nearest neighbours are listed, so longer bonds may be left out.", "The remaining notes are on the crystal's structure and ground state.", "The gap in r²SCAN is typically 20 to 30% too narrow, by our tests."], "caution": "Some of these results are doubtful; see the notes after them.", "values": {"host_band_gap_eV": 4.84, "stable_charges": [2, 1, 0, -2], "transition_levels": [{"charges": "+2/+1", "above_valence_band_eV": 0.33, "below_conduction_band_eV": 4.5}, {"charges": "+1/0", "above_valence_band_eV": 1.16, "below_conduction_band_eV": 3.68}, {"charges": "0/-2", "above_valence_band_eV": 1.35, "below_conduction_band_eV": 3.49}]}, "structure": {"origin_choice": 2, "cell": {"a": 10.492}, "sites": [["Ba", "8a", 0.125, 0.125, 0.125], ["La", "16d", 0.5, 0.5, 0.5], ["O", "32e", 0.2679, 0.2679, 0.2679]], "relaxed_in": "r²SCAN", "starting_structure": "a calculated one from the Materials Project"}, "ground_state": {"method": "r²SCAN", "program": "our DFT code", "energy_above_hull_meV_per_atom": 22, "magnetic_order": "none"}, "notes_on_the_results": {"notes": ["Charges from +2 to −2 were calculated, in a supercell of 56 atoms whose images lie 10.5 Å apart. There, at one mean-value k-point, away from Γ, VASP relaxed 25 defect structures with PBEsol, and then, with r²SCAN, the best at each charge that the defect held. A relaxation stops, often at its first step in the second functional, once it is predicted to gain under 4 meV more in the first or 8 meV in the second, and that gain is counted. One that runs out of steps may have up to 50 meV left. The size correction (after Kumagai and Oba) uses a static permittivity of 18.3.", "As the Fermi level rises through the gap, the defect's charge goes from +2 to +1, then 0, then −2. (+2/+1) lies 0.33 eV above the valence-band top and 4.50 eV below the conduction-band bottom. (+1/0) lies 1.16 eV above the valence-band top and 3.68 eV below the conduction-band bottom. (0/−2) lies 1.35 eV above the valence-band top and 3.49 eV below the conduction-band bottom. It takes more than one electron at once (negative U), and there the charge −1 lies 0.27 eV higher.", "Counting from the valence-band top, the study from r²SCAN's energies, in the same gap, has (+2/+1) at 0.56 eV; (+1/0) at 1.11 eV; (0/−1) unsettled at 1.11 eV; (−1/−2) at 1.36 eV. That study's energy at a charge of −1 isn't plain r²SCAN's, whose self-interaction tends to spread a carrier. The trapped hole's energy is taken from its orbital, as calculated in the same structure without that carrier.", "At a charge of −2, its 4 nearest O (at first 2.60 Å away) move about 0.15 Å outwards. At a charge of 0, one O atom nearby moves 3.6 Å, into the empty site, and then has 1 O at 1.47 Å. At a charge of +1, with one unpaired electron and 93% of the atoms' spin on two O, one O atom nearby moves 3.4 Å, into the empty site, and then has 1 O at 1.36 Å. At a charge of +2, with two unpaired electrons and 79% of the atoms' spin on two O, one O atom nearby moves 2.5 Å, and then has 1 O at 1.27 Å.", "At a charge of +2, HSE06 leaves a force of 2.0 eV/Å, net of any in the perfect cell, on an atom, so that state might gain up to some tenths of an eV by relaxing. With self-interaction taken out, the study in r²SCAN traps a hole 1.36 eV from the valence-band top, at a charge of −1. Methods can differ by half an eV or more on such a carrier, even on one structure.", "In the study in r²SCAN, the last hole at a charge of +2 is bound hardly more deeply, if at all, than one that traps itself in the perfect crystal, which gains 0.47 eV with its self-interaction avoided. So it may belong or pass to the host, and that charge may not be stable. HSE06 often makes so wide a gap too narrow, by a few tenths of an eV or, in the widest, by over 2 eV, so levels may lie further from one edge or both than is given, and one just inside the true gap may be missed.", "The remaining notes are on the crystal's structure and ground state.", "The crystal lies 22 meV per atom above another structure of this formula, one from the Materials Project in space group Pnma."]}, "run_times": {"this_property": ["Our DFT code, r²SCAN single point (14 atoms, 3×3×3 k-mesh): 4 s on 4 vCPUs (Intel Xeon 6975P-C).", "Our DFT code, HSE06 single point with band energies (14 atoms, 16 k-points, bands at 1 k-point): 26 s on 16 vCPUs (AMD EPYC).", "Our DFT code, r²SCAN single point with band energies (14 atoms, 4×4×4 k-mesh, bands at 4 k-points): 9 s on 4 vCPUs (AMD EPYC).", "Our DFT code, r²SCAN DFPT Γ-point phonons, permittivity and Born charges with their ground state (14 atoms, 3×3×3 k-mesh, further k-points of its own for the field's response): 16 s on 16 vCPUs (AMD EPYC).", "pydefect, finite-size charge corrections, 31 runs: 2 to 7 s each on 4 vCPUs, summing to 89 s.", "Its runs, timed or not, include those on the perfect crystal, and the semilocal search for the defect's structures."]}}